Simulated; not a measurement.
{"formula": "BaAu2GeSe3S", "space_group": "P1", "property": "Pockels effect", "method": {"name": "r²SCAN perturbation theory for χ⁽²⁾, the Raman tensors and the Born charges, and r²SCAN+rVV10 finite displacements for the vibrations at Γ, in a clamped cell at 0 K and at low optical frequency", "program": "The DFT code, with our own scripts for combining those by Veithen, Gonze and Ghosez's formula", "known_error": "In our tests on three crystals whose gaps in r²SCAN are under 1.5 eV, CdSe's r was 0.9 times the measured one, GaAs's 1.4 times, and CuCl's had the wrong sign."}, "notes": ["r is in Voigt's notation, with x along a and y in the plane of a and b. Symmetry gives the entries that aren't listed, and all change sign in the inverted crystal.", "Each largest value is over all polarisations of the light and directions of the field. The field's sense, which isn't given, is the one that makes r positive, and its parts' signs follow that.", "A field E changes the refractive index n by −n³rE/2.", "The electrons' and the ions' parts are given for the six largest entries only.", "The values leave out spin–orbit coupling."], "caution": "The crystal's structure or ground state is in some doubt; see the notes after the results.", "values": {"largest_r_pm_per_V": 8.34, "largest_n3r_pm_per_V": 153, "largest_n3r_over_the_permittivity_along_the_field_pm_per_V": 10.5, "of_the_largest_r": {"light_polarised": "at θ = 89° from z and φ = −107° from x", "field": "at θ = 86° from z and φ = 19° from x", "electrons_part_pm_per_V": 2.88, "ions_part_pm_per_V": 5.46, "clamped_permittivity_along_the_field": 14.6, "vibrations_that_give_most": [{"frequency_cm-1": 29, "part_pm_per_V": 6.65, "kinetic_energy": "55% on Ba, 20% on Se and 20% on Au"}, {"frequency_cm-1": 49, "part_pm_per_V": -1.22, "kinetic_energy": "83% on Au and 13% on Ba"}]}, "of_the_largest_n3r": {"light_polarised": "along b", "field": "at θ = 84° from z and φ = 28° from x", "refractive_index": 2.663, "r_pm_per_V": 8.06, "electrons_part_pm_per_V": 3.15, "ions_part_pm_per_V": 4.92, "vibrations_that_give_most": [{"frequency_cm-1": 29, "part_pm_per_V": 6.16, "kinetic_energy": "55% on Ba, 20% on Se and 20% on Au"}, {"frequency_cm-1": 49, "part_pm_per_V": -1.09, "kinetic_energy": "83% on Au and 13% on Ba"}]}, "of_the_largest_n3r_over_the_permittivity": {"light_polarised": "at θ = 89° from z and φ = 66° from x", "field": "at θ = 80° from z and φ = −154° from x", "refractive_index": 2.645, "r_pm_per_V": 7.94, "electrons_part_pm_per_V": 3.16, "ions_part_pm_per_V": 4.78, "clamped_permittivity_along_the_field": 14.0, "vibrations_that_give_most": [{"frequency_cm-1": 29, "part_pm_per_V": 5.8, "kinetic_energy": "55% on Ba, 20% on Se and 20% on Au"}, {"frequency_cm-1": 49, "part_pm_per_V": -1.07, "kinetic_energy": "83% on Au and 13% on Ba"}]}, "r_pm_per_V": {"r21": 7.84, "r31": -6.52, "r62": 3.24, "r53": -2.26, "r12": 1.41, "r61": 1.16, "r63": 0.9, "r22": 0.82, "r42": -0.8, "r43": 0.7, "r32": 0.63, "r11": 0.61, "r51": -0.58, "r13": 0.47, "r52": -0.4, "r41": 0.15, "r33": 0.12, "r23": 0.01}, "electrons_parts_pm_per_V": {"r21": 2.39, "r31": -2.14, "r62": 2.04, "r53": -1.73, "r12": 0.79, "r61": 0.97}, "ions_parts_pm_per_V": {"r21": 5.45, "r31": -4.39, "r62": 1.2, "r53": -0.52, "r12": 0.62, "r61": 0.19}, "refractive_indices_for_light_polarised": {"at θ = 34° from z and φ = −90° from x": 2.497, "at θ = 57° from z and φ = 99° from x": 2.64, "at θ = 86° from z and φ = 6° from x": 2.837}}, "structure": {"cell": {"a": 6.605, "b": 6.539, "c": 6.601, "alpha": 77.55, "beta": 59.74, "gamma": 60.65}, "sites": [["Ba", "1a", 0, 0, 0], ["Au", "1a", 0.4775, 0.3375, 0.6877], ["Au", "1a", 0.5014, 0.6854, 0.3264], ["Ge", "1a", -0.0007, 0.5015, 0.5115], ["Se", "1a", 0.3769, 0.4917, 0.1614], ["Se", "1a", 0.6251, 0.849, 0.5204], ["Se", "1a", 0.9589, 0.1625, 0.5011], ["S", "1a", 0.0226, 0.508, 0.8376]], "relaxed_in": "r²SCAN+rVV10", "starting_structure": "a calculated one from the Open Quantum Materials Database"}, "ground_state": {"method": "r²SCAN+rVV10", "program": "dft", "energy_above_hull_meV_per_atom": 25, "magnetic_order": "none"}, "notes_on_the_results": {"notes": ["The electrons' response keeps r²SCAN's own gap, which is about 0.8 eV on its k-mesh, though a mesh can miss the band edges. The cell is clamped, as above its acoustic resonances, so the part that a piezoelectric strain adds is left out.", "An assumed error of 0.06 eV/Å² in the force constants could change the largest r by about 1.26 pm/V.", "An assumed error of 0.06 eV/Å² in the force constants could change the r in the largest n³r by about 1.15 pm/V.", "An assumed error of 0.06 eV/Å² in the force constants could change the r in the largest n³r over the permittivity by about 1.10 pm/V.", "The remaining notes are on the crystal's structure and ground state.", "At its size, the gap in r²SCAN+rVV10 is typically 20 to 40% too narrow, by our tests, and can be under half the real one."]}, "run_times": {"this_property": ["r²SCAN DFPT Raman tensors and χ⁽²⁾ with their ground state (8 atoms, 4×4×4 k-mesh, 7×7×7 k-mesh for the density and further k-points of its own for the field's response): 30 min on 16 vCPUs (Intel Xeon).", "r²SCAN+rVV10 finite-difference Γ-point phonons with their ground state (8 atoms, 6×6×6 k-mesh): 11 min on 16 vCPUs (Intel Xeon).", "r²SCAN DFPT permittivity and Born charges with their ground state (8 atoms, 6×6×6 k-mesh, further k-points of its own for the field's response): 2.4 min on 16 vCPUs (AMD EPYC).", "Together these used 11 vCPU-hours."]}}